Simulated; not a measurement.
{"formula": "RuP4", "space_group": "P-1", "property": "relaxed structure and ground state", "method": {"name": "r²SCAN+D3", "program": "dft", "in_general": "The crystal is relaxed with density functional theory in a plane-wave PAW code, using r²SCAN+D3, with spin. That is r²SCAN, a meta-GGA functional, with the D3(BJ) correction for dispersion forces. DFT starts from a learned potential's guess (PET-MAD or PET-OMat) where that lies near the starting structure, and from the starting structure too where the guess goes far. A few collinear magnetic orders are tried wherever a moment survives, and the relaxation keeps the starting symmetry unless such an order lowers it. All this is at 0 K, for perfectly ordered crystals, without zero-point energy, spin–orbit coupling or a Hubbard U. D3 adds an attraction between pairs of atoms, whose strength goes by their elements and their numbers of neighbours. It is used with Becke–Johnson damping and without its three-body term. D4 has one, but its pair terms differ too, since they depend on charges and have other fitted numbers. In the binding between layers, chains or molecules, that difference outweighed the triples in about half of 38 crystals that we compared. For some elements the pairs' strength can change abruptly with the number of neighbours, which put steps of up to 75 meV per atom in the energies of their measured crystals as we scaled the cells. Such steps turned up with Cr, Mn, Fe, Co, Ni, Ge, Mo, Tc, Ru, Pd, In, Sn, W, Re, Tl and Pb, though seldom with some of them."}, "notes": ["The dispersion term of r²SCAN+D3 can change abruptly with an atom's number of neighbours. As we scaled measured crystals' cells, this put steps of up to 7 meV per atom in the energies of some with Ru. We didn't check this crystal or its elements' references for such a step. One could make its cell and energy wrong."], "values": {"volume_Å3_per_atom": 15.39, "density_g_per_cm3": 4.86, "formation_energy_eV_per_atom": -0.561, "band_gap_eV": 1.32, "least_direct_gap_eV": 1.51, "magnetic_order": "none"}, "structure": {"cell": {"a": 4.709, "b": 7.136, "c": 7.511, "alpha": 111.1, "beta": 90.37, "gamma": 100.52}, "sites": [["Ru", "1a", 0, 0, 0], ["Ru", "2i", 0.0588, 0.6266, 0.3288], ["P", "2i", 0.178, 0.1616, 0.7848], ["P", "2i", 0.2056, 0.704, 0.8758], ["P", "2i", 0.2731, 0.4268, 0.4509], ["P", "2i", 0.3406, 0.9141, 0.5624], ["P", "2i", 0.3915, 0.1685, 0.2315], ["P", "2i", 0.4018, 0.6316, 0.0993]], "relaxed_in": "r²SCAN+D3", "starting_structure": "a measured one from the Crystallography Open Database", "before_relaxation": {"space_group": "P-1", "cell": {"a": 4.713, "b": 7.145, "c": 7.519, "alpha": 111.08, "beta": 90.35, "gamma": 100.48}, "sites": [["Ru", "1a", 0, 0, 0], ["Ru", "2i", 0.0583, 0.6206, 0.3286], ["P", "2i", 0.178, 0.1622, 0.7852], ["P", "2i", 0.2048, 0.7039, 0.8751], ["P", "2i", 0.2729, 0.4271, 0.4511], ["P", "2i", 0.3405, 0.9144, 0.563], ["P", "2i", 0.3914, 0.1679, 0.2315], ["P", "2i", 0.4021, 0.6317, 0.099]]}}, "measured": ["Measured at an unlisted temperature: a = 4.713 Å, b = 7.145 Å, c = 7.519 Å, α = 111.08°, β = 90.35° and γ = 100.48° (Braun and Jeitschko, Zeitschrift für anorganische und allgemeine Chemie 445, 157, 1978; COD 1534314). The relaxed volume is 0.3% smaller. In the measured cell, the relaxed fractional coordinates put every atom within 0.05 Å of its measured place."], "notes_on_the_results": {"notes": ["Relaxed RuP₄: space group P-1, 15 atoms in the primitive cell, 15.39 Å³ per atom, 4.86 g/cm³", "Neighbours: Ru1 and Ru2 have 6 P at 2.31 to 2.40 Å [RuP₆ octahedron, angles 78 to 99°]. P1, P2 and P3 have 2 P at 2.15 to 2.23 Å and 2 Ru at 2.31 to 2.40 Å. P4, P5 and P6 have 3 P at 2.15 to 2.29 Å and 1 Ru at 2.33 to 2.38 Å. The shortest Ru–Ru distance is 3.63 Å.", "Formation energy: −0.561 eV per atom, from hcp Ru (space group P6_3/mmc) and black P (space group Cmce; measured enthalpies usually start from red P or else from white P, which lies higher).", "Magnetism: no moments survive from a start with parallel spins.", "Band gap (r²SCAN+D3): 1.32 eV, indirect, from a point near k = (−0.25, 0.38, 0.26) to a point near k = (−0.18, 0.09, 0.36). At their nearest, the two edges' k-points lie 0.26 Å⁻¹ apart. The least direct gap is 1.51 eV, at a point near k = (−0.22, 0.3, 0.22). Here k is in the reciprocal axes of the conventional cell."]}, "run_times": {"this_calculation": ["r²SCAN+D3 single point, 2 runs (15 atoms): 8 s (180 k-points) and 10 s (45 k-points, spin-polarised) on 16 vCPUs (Intel Xeon).", "r²SCAN+D3 relaxation (15 atoms, 45 k-points, 6 steps): 11 s on 16 vCPUs (Intel Xeon).", "r²SCAN+D3 single point with band energies, 3 runs (15 atoms, 45 k-points): from 6 s (bands at 186 k-points) to 19 s (bands at 45 k-points) on 16 vCPUs, summing to 32 s.", "s-dftd3, D3 dispersion energies at several volumes (15 atoms): 1 s on 4 vCPUs (AMD EPYC).", "Together these used 16 vCPU-minutes."]}}